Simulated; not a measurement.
{"formula": "CaAgIrF6", "space_group": "P-31c", "property": "lattice thermal conductivity", "of": {"temperature_K": 300}, "method": {"name": "harmonic phonons by finite displacements in r²SCAN", "program": "Our DFT code for the forces and phonopy 4.13 for the interpolation, with our own scripts for the force constants and sums", "known_error": "In our tests of r²SCAN, 11 of 136 crystals with a measured structure had an imaginary mode, and in 7 crystals whose lowest mode was at 20i to 73i cm⁻¹, VASP's lay within 9 cm⁻¹ of it."}, "notes": ["The values leave out spin–orbit coupling.", "The remaining notes are on the crystal's structure and ground state.", "r²SCAN puts Cu's and Ag's filled d levels too high, so such a compound's gap is typically 1 to 2 eV too narrow, and can close.", "With spin–orbit coupling a gap in r²SCAN is usually too narrow, so it needn't be nearer the real one than the gap without."], "caution": "Some of these results are doubtful; see the notes after them.", "values": {"conductivity_W_per_m_K": null}, "structure": {"cell": {"a": 5.784, "c": 9.377}, "sites": [["Ag", "2b", 0, 0, 0], ["Ca", "2c", "1/3", "2/3", 0.25], ["Ir", "2d", "2/3", "1/3", 0.25], ["F", "12i", 0.0327, 0.3747, 0.636]], "relaxed_in": "r²SCAN", "starting_structure": "a calculated one from the Alexandria database"}, "ground_state": {"method": "r²SCAN", "program": "our DFT code", "energy_above_hull_meV_per_atom": 74, "magnetic_order": "none"}, "notes_on_the_results": {"notes": ["No conductivity was calculated, since the Boltzmann equation needs every phonon to be real.", "There are imaginary modes at 2 of the 4 wavevectors that were calculated. The lowest calculated mode is 16i cm⁻¹ at M. It has 38% of its kinetic energy on Ag, 29% on Ca and 29% on F. Ca moves furthest. So the crystal would probably distort at 0 K, unless zero-point motion prevents it. Heat can make such a structure stable, which harmonic phonons can't show."]}, "run_times": {"this_property": ["Our DFT code, r²SCAN single point (18 atoms, 144 k-points): 43 s on 4 vCPUs (Intel Xeon).", "Our DFT code, r²SCAN single point, 47 runs: from 12 s (18 atoms, 144 k-points) to 75 s (36 atoms, 72 k-points) on 16 vCPUs, summing to 23 min.", "Our DFT code, r²SCAN DFPT permittivity and Born charges with their ground state (18 atoms, 75 k-points, further k-points of its own for the field's response): 30 s on 16 vCPUs (AMD EPYC).", "phonopy, phonon spectrum and thermal properties from given force constants (18 atoms): 4 s on 4 vCPUs (AMD EPYC).", "phonopy, phonon density of states from given force constants (18 atoms): 3 s on 4 vCPUs (AMD EPYC).", "Together these used 6.3 vCPU-hours."]}}